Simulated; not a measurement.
{"formula": "WRh2Pt", "space_group": "Amm2", "property": "orbital make-up of the electronic states", "method": {"name": "r²SCAN, with Löwdin's projections of the states", "program": "our DFT code", "known_error": "In our tests on 61 crystals, our DFT code and VASP agreed within 0.05 eV on a centre and 1 point on a share nine times in ten, but another choice of orbitals often changes a share by 10 to 60% of itself, and typically moves a centre by 0.1 eV, or by 0.3 for an early metal's d and 0.7 for a metal's p."}, "notes": ["Our DFT code projects the states on free atoms' orbitals, made orthogonal by Löwdin's method, and our own script averages over energy, so counts and shares are approximate.", "A shell's centre is the mean energy of the middle 80% of its filled states, over all its element's atoms, and its marks are the means around their 10% and 90% points. Its count includes its share of the bonds, so a formally empty shell has one too.", "Energies are from the Fermi level, and states are counted down to −12 eV, or −17 for W 5d. A shell may have gaps between its marks, so its centre is a mean and needn't be a level. Weight in a distant band can pull a mark far out, and the centre too.", "Densities of states are of both spins, and are converged to about 5%, except beside narrow peaks and in dips. Those at the Fermi level are averaged over about 0.1 eV, so beside a steep edge they take in its tail.", "The rest of the states lies in shells that aren't named, such as most elements' outer s, or in no orbital, as between the atoms. Most metals' empty p shells aren't projected on, so their neighbours' counts and shares take in part of that weight.", "These states are calculated without spin–orbit coupling, which would split Pt 5d and W 5d."], "structure": {"cell": {"a": 4.397, "b": 5.491, "c": 9.573}, "sites": [["W", "2a", 0, 0, 0], ["W", "2b", 0.5, 0, 0.3399], ["Rh", "2a", 0, 0, 0.5013], ["Rh", "2b", 0.5, 0, 0.8389], ["Rh", "4d", 0, 0.2492, 0.2574], ["Pt", "4e", 0.5, 0.2475, 0.0892]], "relaxed_in": "r²SCAN", "starting_structure": "a calculated one from the Open Quantum Materials Database"}, "values": {"filled_shells": {"W 5d": {"electrons_per_atom": 4.7, "centre_eV": -3.76, "lower_mark_eV": -6.5, "upper_mark_eV": -1.1}, "Rh 4d": {"electrons_per_atom": 8.2, "centre_eV": -3.35, "lower_mark_eV": -6.0, "upper_mark_eV": -1.0}, "Pt 5d": {"electrons_per_atom": 8.8, "centre_eV": -4.57, "lower_mark_eV": -6.7, "upper_mark_eV": -1.7}}, "states_at_the_fermi_level_per_eV_per_atom": 0.67, "mean_states_per_eV_per_atom_in_ranges_from_the_fermi_level": {"−1.5 to 0 eV": 0.69, "−0.3 to 0 eV": 0.72, "0 to 0.3 eV": 0.89, "0 to 1.5 eV": 0.98}, "shares_at_the_fermi_level_percent": {"Rh 4d": 57, "W 5d": 22, "Pt 5d": 16, "the rest": 5}, "states_at_the_fermi_level_per_eV_per_atom_of_its_element": {"W 5d": 0.58, "Rh 4d": 0.76, "Pt 5d": 0.43}}, "ground_state": {"method": "r²SCAN", "program": "our DFT code", "energy_above_hull_meV_per_atom": 24, "magnetic_order": "none"}, "notes_on_the_results": {"notes": ["Within 1.5 eV of the Fermi level the density of states, per eV and atom and averaged over about 0.1 eV, is highest (1.31) at +1.25 eV. Within 1.5 eV of the Fermi level it is lowest (0.53) at −0.55 eV."]}, "run_times": {"this_property": ["Our DFT code, r²SCAN single point with density of states (8 atoms, 8×8×8 k-mesh, 2,940-point k-mesh for the density of states): 41 s on 16 vCPUs (AMD EPYC)."]}}